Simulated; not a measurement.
{"step": "AlI* + H* → Al* + HI*", "face": "NiAl(110)", "about": "Part of a network of reactions for the thermal atomic layer deposition of NiAl on itself. The slab was cut from the crystal at rev-vdW-DF2's lattice (a = 2.881 Å), and is 6.2 Å thick, with its lowest 50% of atoms held and Al and Ni outermost. In rev-vdW-DF2 it had the lowest surface energy of 8 endings of 5 low-index faces that aren't polar, each in its smallest cell, at chemical potentials midway between those of the film's equilibria with its two neighbouring solids. In rev-vdW-DF2's tests of this slab with Cl, CO and an adatom, a finer k-mesh than the energies' moved an energy of adsorption by up to 0.02 eV (1.2%), a wider cell (where the site was the same) by 0.01 eV (1.1%), and more held layers by 0.04 eV (2.9%), where the percentages are of those energies' mean size.", "method": "Plane-wave PAW DFT in our DFT code. rev-vdW-DF2 made the structures and vibrations, from starts that learned potentials proposed, and r²SCAN+rVV10, optB88-vdW and RPBE are single points on those structures. optB88-vdW is close kin to rev-vdW-DF2, so their agreement shows little, and RPBE has no dispersion, so it binds large fragments too weakly. A star marks what is adsorbed. Each fragment is alone in its cell on a clean face, where a film that grows is crowded and rough. Energies are electronic, with no zero-point energy unless they say so. The slab is Al32Ni32, with its lowest 32 atoms held, in a cell of 0.94 nm² by 25 Å, with a dipole correction. Its k-mesh is 2×2 shifted for structures and 3×3 for energies, which are extrapolated from a Gaussian smearing of 0.2 eV. Each energy had a search for lower electronic states. rev-vdW-DF2's also tested for a magnet, and the other methods have spin only where it found one. Wavenumbers are with the slab held still, so by the reduced mass the stretch of a bond to one of its atoms is too low, by up to about half where that atom is much the lighter. Reactants and products are each at their lowest found, and apart, from runs that aren't among those timed here. Atoms count as bonded within 1.22 times the sum of their covalent radii plus 0.1 Å, and hollows of different stacking aren't told apart.", "search": "The learned potential PET-MAD began 36 scans and 80 guesses with the bonds half made, and refined the lowest, which it also tried at 24 other places. Another learned potential climbed from 32 copies of the lowest tops. DFT tried 2 of the lowest paths, and a lower one may exist. Moves between sites and conformers are taken to be faster than the step. One calculator jumped between all these structures, which is the likely cause of any warning on its trajectory's energy.", "known_errors": ["Against 15 barriers of small molecules on Ru, Rh, Ir and NiAl, derived from measurements (three are those of functionals that match molecular beams, one of them RPBE), the mean absolute error was 0.41 eV (46% of the mean size) in rev-vdW-DF2, 0.50 (55%) in r²SCAN+rVV10, 0.35 (39%) in optB88-vdW and 0.16 (18%) in RPBE. On average rev-vdW-DF2 put the 7 from the gas 0.56 eV (77%) too low, the 5 splittings on the surface 0.29 eV (31%) too low and the 3 recombinations 0.28 eV (22%) too high. In rev-vdW-DF2, 29 differences between them of over 0.2 eV (0.87 on average) were 58% off, and 86% had the right sign. So rev-vdW-DF2 missed our pass mark (0.2 eV and 25%, with differences under 50% off and 85% right in sign). RPBE met it. Trends between faces are barely tested. No measured case had a halogen, a precursor or a large ligand, or was on Mo or a silicide.", "In all 26 whole reactions that were checked against tabulated enthalpies (of metal halides, carbonyls and RuO₄), all four methods put the way from the gaseous precursor to the film too far uphill, by a mean 1.6 to 1.9 eV a molecule (47% to 57% of the mean size). Their spread doesn't show this error, and how it's shared among the steps is unknown.", "A random 162 steps were searched again on PET-MAD alone, about three times as hard and from another seed. In rev-vdW-DF2 its top was over 0.1 eV lower (about 14% of a typical barrier) in 24, and that much higher in 11. Only 10 of the lower ones were converged saddles that lead to the products, and those were at most 0.5 eV lower.", "As a test of the program alone, VASP made r²SCAN+rVV10 single points on the same structures for 1099 steps of smaller fragments without spin. Its barriers differed from our DFT code's by a mean 0.004 eV (0.6% of their mean size), and by at most 0.03."], "outcome": "On the lowest proposed path DFT couldn't converge this step's saddle, so the barrier is only an estimate, which may be too high or too low. The top is no stationary point: DFT relaxed it with its reacting coordinates held where PET-MAD's path was highest, and with springs on any other bond within the adsorbate that was about to part. ", "reaction_energy_eV": {"rev-vdW-DF2": 2.05, "r²SCAN+rVV10": 2.45, "optB88-vdW": 2.01, "RPBE": 2.19, "range": "0.44 eV, 20% of their mean size (0.44 eV without RPBE)", "signs": "agree"}, "in_rev-vdW-DF2": {"apart": {"AlI*": "Al to 2 Al and 2 Ni", "H*": "H to 1 Al and 2 Ni", "Al*": "Al to 2 Al and 2 Ni", "HI*": "H to 1 Ni"}, "at_the_top": {"bonds_to_the_slab_Å": {"Al1–Ni(s)": [2.38, 2.39], "Al1–Al(s)": [2.81, 2.81]}, "own_bonds_Å": {"I2–H3": 1.68}, "bader_charge_e": 0.58, "bader_charges_e": {"Al1": 0.72, "I2": -0.04, "H3": -0.1}, "work_function_eV": {"clean": 4.89, "with_it": 4.87}, "d_band_centre_of_the_bonded_atoms_when_clean_eV": -1.53, "largest_move_of_a_slab_atom_Å": 0.1, "wavenumbers_cm-1": "250i 11i 11 36 133 159 239 246 1674", "structure_Å": "Al1 0.00 0.00 1.80; I2 -2.28 -2.51 3.81; H3 -1.37 -1.64 2.70; Al(s) -1.73 1.22 -0.05; Al(s) 1.73 -1.22 -0.05; Ni(s) 0.84 1.18 -0.08; Ni(s) -0.84 -1.18 -0.09"}}, "run_times": ["a search for a fragment's poses with the learned potential PET-MAD (66 atoms): 98 s on 16 vCPUs (AMD EPYC).", "a search for a step's saddles with the learned potential PET-MAD (67 atoms): 2,366 s on 16 vCPUs (AMD EPYC).", "rev-vdW-DF2 search for a saddle and its ends in our DFT code, with the learned potential PET-MAD choosing the steps, 2 runs (67 atoms): 116 to 1,478 s each on 16 vCPUs (AMD EPYC).", "rev-vdW-DF2 relaxation of a slab in our DFT code (64 atoms): 23 s on 16 vCPUs (AMD EPYC).", "rev-vdW-DF2 single point on a slab in our DFT code, with a search for lower electronic states, 3 runs (64 to 67 atoms): 12 to 258 s each on 16 vCPUs (AMD EPYC).", "r²SCAN+rVV10 single point on a slab in our DFT code, with a search for lower electronic states, 2 runs (64 to 67 atoms): 68 to 146 s each on 16 vCPUs (AMD EPYC).", "optB88-vdW single point on a slab in our DFT code, with a search for lower electronic states, 2 runs (64 to 67 atoms): 25 to 41 s each on 16 vCPUs (AMD EPYC).", "RPBE single point on a slab in our DFT code, with a search for lower electronic states, 2 runs (64 to 67 atoms): 17 to 36 s each on 16 vCPUs (AMD EPYC).", "searches for saddles and their ends with a learned potential, and not DFT (67 atoms): 8 s on one shared H100.", "rev-vdW-DF2 force constants of an adsorbate by finite differences in our DFT code (67 atoms): 142 s on 16 vCPUs (AMD EPYC)."]}